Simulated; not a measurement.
{"formula": "AgCuZrTe3", "space_group": "C2/m", "property": "spin–orbit splittings at the band edges", "method": {"name": "r²SCAN with spin–orbit coupling", "program": "dft", "known_error": "In our tests on 11 semiconductors with no atom heavier than tellurium, r²SCAN's split-off energies were typically 5% under the measured ones (in Carrier and Wei, arXiv:cond-mat/0403409), while its gaps are usually too narrow, and its spin splittings have had only one test against measurement (Sakano et al., arXiv:1205.3005)."}, "notes": ["The bands, and so the gap, were made self-consistent with spin–orbit coupling, with no atom moved.", "The crystal has an inversion, which with time reversal keeps every level twofold, so no band's spins are split.", "Coordinates of k are in the reciprocal axes of the conventional cell.", "The remaining notes are on the crystal's structure and ground state.", "r²SCAN+rVV10 puts Cu's and Ag's filled d levels too high, so such a compound's gap is typically 0.6 to 1.1 eV too narrow, and can close.", "With spin–orbit coupling a gap in r²SCAN+rVV10 is usually too narrow, so it needn't be nearer the real one than the gap without."], "values": {"r²SCAN_gap_without_the_coupling_eV": 0.39, "r²SCAN_gap_with_the_coupling_eV": 0.27, "valence_top_at": "Γ", "conduction_bottom_at": "zone-boundary point k = (0, 0, 0.5)", "valence_spin_splitting_meV": 0, "valence_spin_splitting_coefficient_α_eV_Å": 0, "conduction_spin_splitting_meV": 0, "conduction_spin_splitting_coefficient_α_eV_Å": 0}, "structure": {"cell": {"a": 20.537, "b": 4.095, "c": 7.612, "beta": 95.57}, "sites": [["Ag", "4i", 0.2038, 0, 0.4486], ["Cu", "4i", 0.4562, 0, 0.8586], ["Zr", "4i", 0.1453, 0, 0.0577], ["Te", "4i", 0.0716, 0, 0.3452], ["Te", "4i", 0.2542, 0, 0.7998], ["Te", "4i", 0.4149, 0, 0.1685]], "relaxed_in": "r²SCAN+rVV10", "starting_structure": "a calculated one, made by putting other elements into a structure from the Materials Project or the Crystallography Open Database and relaxing it with the learned potential PET-OMat"}, "ground_state": {"method": "r²SCAN+rVV10", "program": "dft", "energy_above_hull_meV_per_atom": 0, "magnetic_order": "none"}, "notes_on_the_results": {"notes": ["Without the coupling, neither edge is a threefold level that lies clear of the other bands, so no split-off energy is given."]}, "run_times": {"this_property": ["r²SCAN single point, 2 runs (12 atoms): 12 s (36 k-points) and 27 s (135 k-points) on 4 vCPUs (AMD EPYC).", "r²SCAN single point with band energies, 2 runs (12 atoms, 80 k-points): 10 s (bands at 45 k-points) and 23 s (bands at 131 k-points) on 16 vCPUs (AMD EPYC).", "r²SCAN single point with band energies, 3 runs (12 atoms, 80 k-points, bands at 10 k-points): 18 to 29 s each on 4 vCPUs (AMD EPYC), summing to 76 s.", "r²SCAN+SOC single point with band energies (12 atoms, 60 k-points, with a search for the band edges over many further k-points): 28 s on 16 vCPUs (AMD EPYC).", "Together these used 24 vCPU-minutes."]}}